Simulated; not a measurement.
{"formula": "C18H18Br2N2O2", "space_group": "P-1", "property": "band gap", "method": {"name": "HSE06, without phonons or spin–orbit coupling, but for the values that name the coupling", "program": "dft", "known_error": "In our tests on crystals of molecules or rare-gas atoms, HSE06's gap was 2 to 4.6 eV narrower than our G₀W₀'s and 3.8 narrower than one measured band gap, though 0.3 above one edge of absorption."}, "notes": ["Coordinates of k are in the reciprocal axes of the conventional cell."], "values": {"band_gap_eV": 4.42, "gap_type": "indirect, but nearly direct", "valence_top_at": "Γ", "conduction_bottom_at": "zone-boundary point k = (0.5, −0.5, 0)", "least_direct_gap_eV": 4.44, "least_direct_gap_at": "Γ", "band_gap_with_spin_orbit_eV": 4.42}, "structure": {"cell": {"a": 5.001, "b": 8.162, "c": 10.482, "alpha": 95.71, "beta": 100.63, "gamma": 94.23}, "sites": [["C", "2i", 0.0228, 0.2395, 0.0226], ["C", "2i", 0.0578, 0.8343, 0.7646], ["C", "2i", 0.0728, 0.9899, 0.5687], ["C", "2i", 0.0909, 0.1314, 0.3675], ["C", "2i", 0.1184, 0.392, 0.847], ["C", "2i", 0.135, 0.671, 0.2263], ["C", "2i", 0.1962, 0.3459, 0.9715], ["C", "2i", 0.2257, 0.8273, 0.0551], ["C", "2i", 0.3049, 0.7828, 0.1797], ["H", "2i", 0.108, 0.1105, 0.628], ["H", "2i", 0.1319, 0.2504, 0.4294], ["H", "2i", 0.2505, 0.4775, 0.8084], ["H", "2i", 0.2733, 0.9461, 0.5658], ["H", "2i", 0.2902, 0.0892, 0.3592], ["H", "2i", 0.3126, 0.2019, 0.1827], ["H", "2i", 0.358, 0.9139, 0.0184], ["H", "2i", 0.3919, 0.3943, 0.0312], ["H", "2i", 0.4981, 0.8355, 0.2391], ["O", "2i", 0.3087, 0.8347, 0.7912], ["N", "2i", 0.1075, 0.201, 0.1505], ["Br", "2i", 0.2559, 0.6026, 0.3942]], "relaxed_in": "r²SCAN+rVV10", "starting_structure": "a measured one from the Crystallography Open Database"}, "ground_state": {"method": "r²SCAN+rVV10", "program": "dft", "energy_above_hull_meV_per_atom": 215, "band_gap_eV": 3.65, "magnetic_order": "none"}, "notes_on_the_results": {"notes": ["Spin–orbit coupling doesn't change the gap in r²SCAN on this structure, and so is taken not to change HSE06's.", "The remaining notes are on the crystal's structure and ground state.", "Its volume ends 7% smaller than in the measured structure from which it began. The calculation leaves out thermal and zero-point expansion."]}, "run_times": {"this_property": ["HSE06 single point with band energies (42 atoms, 16 k-points, bands at 4 k-points): 41 s on 16 vCPUs (Intel Xeon).", "r²SCAN single point, 2 runs (42 atoms): 6 s (30 k-points) and 21 s (96 k-points) on 16 vCPUs (Intel Xeon).", "r²SCAN single point with band energies, 2 runs (42 atoms, 30 k-points): 4 s (bands at 14 k-points) and 8 s (bands at 106 k-points) on 16 vCPUs (AMD EPYC).", "r²SCAN+SOC single point with band energies (42 atoms, 30 k-points, with a search for the band edges over many further k-points): 33 s on 16 vCPUs (Intel Xeon).", "Together these used 30 vCPU-minutes.", "Of these, the runs added for a study of the band edges with spin–orbit coupling (methods run: r²SCAN, r²SCAN+SOC) used 19 vCPU-minutes.", "A calculation may also rest on runs that weren't added for it."]}}